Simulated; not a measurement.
{"material": "WP₂ on Si(110)", "family": "metallic compounds on silicon and germanium", "design": {"semiconductor": "Si", "face": "(110)", "contact": "WP2"}, "name": "WP₂ on Si(110)", "semiconductor": "Si", "semiconductor_face": "(110)", "contact": "WP2", "contact_structure": "relaxed from COD 1537273", "contact_space_group": "Cmc2_1", "spin": "none, so any magnetic order is left out", "terminating_element": null, "segregated_element": null, "method": "Periodic cells of alternating semiconductor and contact, each with two interfaces and its own orientation of the contact, which takes the strain. The learned potential PET-MAD chose each cell's endings and arrangement. Our DFT code then relaxed all but the semiconductor's middle in r²SCAN (PAW, 480 eV). A barrier joins r²SCAN's Fermi level to the bulk's HSE06 band edges through the electrostatic potential in that middle, with spin–orbit coupling in the valence edge. It and the interface energy are means of the cell's two interfaces. The interface energy is against the bulk semiconductor and the strained contact, whose strain energy is the learned potential's, at the chemical potentials given, which are in the middle of any range that is left free, and against the pure element for any added atoms. That with no reservoir has each cell at the potentials that favour it least, of those that the two crystals allow. A relaxation has settled once its forces are under 0.12 eV/Å and the next step promises under 0.03 eV, or once they are under 0.35 eV/Å and two steps have gained under 0.03 eV.", "check_against_measurements": {"summary": "This method failed its comparison with measurements on such contacts. Against published barriers of 12 compound contacts on Si and Ge, half of them sputtered nitrides and most with one reading, it was 0.30 eV off (root mean square). The difference between two contacts was 0.36 eV off, which is worse than the 0.26 eV of predicting none, and had the right sign in only 7 of 18 pairs that differ by 0.2 eV or more. Three of the nitrides, including the worst miss, had an amorphous layer at the interface, which the calculation lacks, but it fails without them too. SiGe and interface energies are unchecked. So these values are this method's, and aren't known to be a real contact's.", "properties": {}}, "notes": ["every interface is clean and at 0 K; the search lets the outer 3 to 4 Å of each crystal mix, which for a reactive metal can take up most or all of the contact, as that may be only 11 Å thick", "the search is short and can miss the lowest arrangement, and the barriers have no image lowering or band bending", "the k-mesh is shifted to leave out the zone's centre, so states at a band's very edge aren't sampled; a negative barrier means that the Fermi level lies in the band, and its size is rough", "VASP supplied the band edges' small steps from the k-mesh to the true extrema, and the spin–orbit shift"], "electron_barrier_eV": 0.52, "hole_barrier_eV": 0.6, "hse06_band_gap_eV": 1.12, "interface_energy_J_per_m2": 1.42, "interface_energy_with_no_reservoir_J_per_m2": 1.47, "values_are": "means over the cells", "cells_without_a_result": 0, "barrier_standard_error_eV": 0.07, "barrier_standard_error_is": "from the 0.14 eV by which such a contact's cells usually scatter", "chemical_potentials_against_the_elements_eV": {"Si": 0.0, "W": -0.61, "P": -0.3}, "cells": [{"contact_face": "(001)", "contact_strains_percent": [-0.6, -1.3], "area_angstrom2": 104.6, "formula": "P73Si130W35", "electron_barrier_eV": 0.44, "hole_barrier_eV": 0.67, "interface_energy_J_per_m2": 1.54, "k_mesh": [4, 2, 1], "largest_force_eV_per_angstrom": 0.095, "relaxation_settled": true, "thickest_mixed_layer_angstrom": 0.9, "contact_atoms": 108, "contact_atoms_over_3.6_angstrom_from_the_semiconductors": 69, "structure_from_the_learned_potential": {"lattice_angstrom": [[-7.693, 5.44, 0.0], [-3.846, -10.879, 0.0], [-2.077, 7.45, 40.277]], "species": ["P", "P", "P", "P", "P", "P", "P", "P", "P", "P", "P", "P", "W", "W", "W", "W", "W", "W", "P", "P", "P", "P", "P", "Si", "P", "Si", "Si", "Si", "Si", "Si", "Si", "Si", "Si", "Si", "Si", "Si", "Si", "Si", "Si", "Si", "Si", "Si", "Si", "Si", "Si", "Si", "Si", "Si", "Si", "Si", "Si", "Si", "Si", "Si", "Si", "Si", "Si", "Si", "Si", "Si", "Si", "Si", "Si", "Si", "Si", "Si", "Si", "Si", "Si", "Si", "Si", "Si", "Si", "Si", "Si", "Si", "Si", "Si", "Si", "Si", "Si", "Si", "Si", "Si", "Si", "Si", "Si", "Si", "Si", "Si", "Si", "Si", "Si", "Si", "Si", "Si", "Si", "Si", "Si", "Si", "Si", "Si", "Si", "Si", "Si", "Si", "Si", "Si", "Si", "Si", "Si", "Si", "Si", "Si", "Si", "Si", "Si", "Si", "Si", "Si", "Si", "Si", "Si", "Si", "Si", "Si", "Si", "Si", "Si", "Si", "Si", "Si", "Si", "Si", "Si", "Si", "Si", "Si", "Si", "Si", "Si", "Si", "Si", "Si", "Si", "Si", "Si", "Si", "P", "Si", "Si", "Si", "Si", "Si", "Si", "P", "P", "P", "P", "P", "P", "W", "W", "W", "W", "W", "P", "P", "P", "P", "P", "P", "P", "P", "P", "P", "P", "P", "W", "W", "W", "W", "W", "W", "P", "P", "P", "P", "P", "P", "P", "P", "P", "P", "P", "P", "W", "W", "W", "W", "W", "W", "P", "P", "P", "P", "P", "P", "P", "P", "P", "P", "P", "P", "W", "W", "W", "W", "W", "W", "P", "P", "P", "P", "P", "P", "P", "P", "P", "P", "P", "P", "W", "W", "W", "W", "W", "W"], "cartesian_positions_angstrom": [[-3.289, -7.397, -15.442], [-5.937, -5.599, -15.44], [-3.934, -0.196, -15.41], [-1.325, -2.005, -15.393], [-8.431, -3.78, -15.4], [-6.471, 1.588, -15.336], [-5.04, -9.858, -14.426], [-5.59, -2.664, -14.435], [-3.081, -4.408, -14.43], [-10.134, -6.273, -14.384], [-7.589, -8.038, -14.38], [-8.31, -0.819, -14.346], [-10.42, -3.861, -14.065], [-5.273, -7.486, -14.069], [-8.475, 1.581, -13.945], [-3.277, -2.022, -13.937], [-5.901, -0.321, -13.872], [-7.836, -5.604, -13.841], [-4.384, -5.493, -13.07], [-4.423, 1.295, -12.939], [-2.286, -0.074, -12.899], [-6.144, -4.151, -12.915], [-7.11, 3.237, -12.824], [-9.359, -1.914, -12.576], [-9.218, -4.155, -12.085], [-1.962, -2.964, -11.811], [-4.4, -1.31, -11.791], [-7.325, -0.97, -11.752], [-5.538, -8.021, -11.565], [-0.748, -0.998, -11.516], [-7.448, -6.625, -11.511], [-5.329, 2.7, -11.476], [-3.624, -6.676, -11.349], [-6.034, -2.808, -11.126], [-3.873, -0.016, -9.778], [-9.568, -4.221, -9.744], [-5.788, -9.472, -9.696], [-7.674, 0.103, -9.681], [-1.933, -4.011, -9.667], [-5.746, 1.407, -9.572], [-0.042, 0.047, -9.577], [-7.659, -5.518, -9.472], [-3.772, -5.387, -9.436], [-5.777, -4.178, -9.333], [-9.584, -2.736, -7.816], [-3.84, -1.312, -7.765], [-7.694, -1.319, -7.764], [-5.776, -8.193, -7.696], [-1.929, -2.677, -7.729], [-7.693, 4.089, -7.679], [-5.776, 2.722, -7.642], [-3.827, -6.858, -7.645], [-7.689, -6.855, -7.592], [-5.762, -2.658, -7.598], [-5.755, -4.077, -5.735], [-5.786, 1.337, -5.752], [-1.928, -4.06, -5.797], [-5.764, -9.532, -5.766], [-9.596, -4.062, -5.818], [-3.846, -0.0, -5.791], [-7.682, -5.425, -5.743], [0.014, 0.014, -5.764], [-3.834, -5.446, -5.758], [-7.719, -0.008, -5.789], [-3.846, -1.36, -3.846], [-7.693, -6.8, -3.846], [-7.693, 4.08, -3.846], [-3.846, -6.8, -3.846], [-7.693, -1.36, -3.846], [-5.77, -8.159, -3.846], [-5.77, -2.72, -3.846], [-9.616, -2.72, -3.846], [-1.923, -2.72, -3.846], [-5.77, 2.72, -3.846], [-5.77, -9.519, -1.923], [-5.77, -4.08, -1.923], [-9.616, -4.08, -1.923], [-1.923, -4.08, -1.923], [-5.77, 1.36, -1.923], [-3.846, -5.44, -1.923], [-3.846, 0.0, -1.923], [-7.693, 0.0, -1.923], [0.0, 0.0, -1.923], [-7.693, -5.44, -1.923], [-3.846, -6.8, 0.0], [-3.846, -1.36, 0.0], [-7.693, -1.36, 0.0], [-7.693, 4.08, 0.0], [-7.693, -6.8, 0.0], [-1.923, -2.72, 0.0], [-5.77, -8.159, 0.0], [-5.77, 2.72, 0.0], [-9.616, -2.72, 0.0], [-5.77, -2.72, 0.0], [-1.923, -4.08, 1.923], [-5.77, -9.519, 1.923], [-5.77, 1.36, 1.923], [-9.616, -4.08, 1.923], [-5.77, -4.08, 1.923], [0.0, 0.0, 1.923], [-3.846, -5.44, 1.923], [-7.693, -5.44, 1.923], [-7.693, 0.0, 1.923], [-3.846, 0.0, 1.923], [-7.693, 4.08, 3.846], [-3.846, -6.8, 3.846], [-7.693, -6.8, 3.846], [-7.693, -1.36, 3.846], [-3.846, -1.36, 3.846], [-9.616, -2.72, 3.846], [-1.923, -2.72, 3.846], [-5.77, -2.72, 3.846], [-5.77, 2.72, 3.846], [-5.77, -8.159, 3.846], [-9.611, -4.086, 5.756], [-1.937, -4.074, 5.765], [-5.749, -4.039, 5.804], [-5.8, 1.332, 5.787], [-5.769, -9.562, 5.722], [-7.717, -0.029, 5.803], [0.006, -0.014, 5.78], [-3.862, -0.011, 5.825], [-7.677, -5.411, 5.717], [-3.85, -5.423, 5.75], [-7.718, -6.905, 7.501], [-3.839, -6.836, 7.614], [-5.755, -8.183, 7.591], [-1.962, -2.684, 7.669], [-5.717, -2.653, 7.758], [-9.638, -2.744, 7.688], [-7.734, 4.061, 7.711], [-5.812, 2.714, 7.699], [-7.691, -1.381, 7.77], [-3.829, -1.26, 7.871], [-7.785, -5.433, 9.242], [-5.725, -4.268, 9.461], [-1.928, -4.124, 9.495], [-9.75, -4.218, 9.517], [-3.734, -5.561, 9.56], [-5.712, -9.435, 9.556], [-7.613, 0.09, 9.625], [-0.122, -0.137, 9.706], [-5.737, 1.51, 9.739], [-3.803, 0.178, 9.864], [-5.474, -7.753, 11.172], [-7.191, -6.216, 11.287], [-1.908, -3.113, 11.577], [-9.997, -3.273, 11.619], [-6.307, -4.176, 11.633], [-3.498, -6.653, 11.659], [-7.494, -0.721, 11.834], [-0.536, -1.253, 11.859], [-5.728, 2.313, 12.007], [-3.641, -0.03, 12.286], [-7.927, -2.894, 12.524], [-5.569, -1.167, 12.98], [-8.895, 0.668, 12.984], [-3.551, -3.207, 13.176], [-5.757, -8.57, 13.187], [-8.187, -6.654, 13.216], [-10.802, -4.728, 13.211], [-6.609, 3.797, 13.84], [-1.525, 0.061, 13.869], [-5.844, -3.474, 13.902], [-4.136, 1.919, 13.922], [-3.372, -5.458, 13.948], [-7.954, 1.762, 14.694], [-4.816, -7.299, 14.724], [-2.78, -1.88, 14.755], [-7.26, -5.388, 14.777], [-5.446, 0.01, 14.805], [-9.906, -3.575, 14.871], [-9.594, -0.629, 15.685], [-7.018, -2.35, 15.678], [-7.772, 4.834, 15.745], [-5.229, 3.029, 15.764], [-2.659, 1.191, 15.768], [-4.499, -4.31, 15.773], [-9.259, -5.468, 16.335], [-6.717, -7.286, 16.351], [-4.709, -1.885, 16.351], [-7.34, -0.047, 16.344], [-2.178, -3.688, 16.358], [-4.177, -9.109, 16.364], [-0.884, -1.81, 17.345], [-2.786, -7.23, 17.315], [-6.04, 1.832, 17.364], [-7.914, -3.562, 17.281], [-3.462, 0.004, 17.363], [-5.383, -5.448, 17.367], [-10.69, -4.778, 18.25], [-8.774, 0.642, 18.268], [-8.138, -6.587, 18.26], [-6.194, -1.181, 18.249], [-5.578, -8.402, 18.265], [-3.624, -2.989, 18.266], [-8.534, -1.753, 18.869], [-6.621, 3.707, 18.866], [-5.969, -3.562, 18.858], [-4.06, 1.889, 18.864], [-3.406, -5.378, 18.862], [-1.487, 0.074, 18.856], [-9.86, -3.61, 19.864], [-7.935, 1.832, 19.867], [-7.298, -5.42, 19.87], [-5.375, 0.011, 19.858], [-4.732, -7.235, 19.871], [-2.802, -1.792, 19.862], [-7.752, 4.822, 20.774], [-9.678, -0.631, 20.779], [-5.182, 3.004, 20.78], [-7.099, -2.445, 20.778], [-2.618, 1.191, 20.776], [-4.543, -4.26, 20.78], [-2.218, -3.673, 21.357], [-4.136, -9.107, 21.374], [-7.342, -0.048, 21.365], [-9.261, -5.483, 21.373], [-4.768, -1.864, 21.368], [-6.693, -7.297, 21.382], [-0.904, -1.788, 22.385], [-2.825, -7.244, 22.395], [-6.022, 1.817, 22.38], [-7.935, -3.614, 22.395], [-3.446, 0.014, 22.391], [-5.368, -5.44, 22.4], [-10.707, -4.802, 23.286], [-8.807, 0.636, 23.269], [-8.127, -6.595, 23.29], [-6.208, -1.18, 23.28], [-5.57, -8.431, 23.328], [-3.639, -2.997, 23.297], [-8.548, -1.748, 23.892], [-6.618, 3.695, 23.877], [-5.966, -3.573, 23.919], [-4.057, 1.896, 23.887], [-3.422, -5.386, 23.939], [-1.496, 0.065, 23.924]]}, "structure_relaxed_in_r2scan": {"lattice_angstrom": [[-7.693, 5.44, 0.0], [-3.846, -10.879, 0.0], [-2.053, 7.484, 40.271]], "species": ["P", "P", "P", "P", "P", "P", "P", "P", "P", "P", "P", "P", "W", "W", "W", "W", "W", "W", "P", "P", "P", "P", "P", "Si", "P", "Si", "Si", "Si", "Si", "Si", "Si", "Si", "Si", "Si", "Si", "Si", "Si", "Si", "Si", "Si", "Si", "Si", "Si", "Si", "Si", "Si", "Si", "Si", "Si", "Si", "Si", "Si", "Si", "Si", "Si", "Si", "Si", "Si", "Si", "Si", "Si", "Si", "Si", "Si", "Si", "Si", "Si", "Si", "Si", "Si", "Si", "Si", "Si", "Si", "Si", "Si", "Si", "Si", "Si", "Si", "Si", "Si", "Si", "Si", "Si", "Si", "Si", "Si", "Si", "Si", "Si", "Si", "Si", "Si", "Si", "Si", "Si", "Si", "Si", "Si", "Si", "Si", "Si", "Si", "Si", "Si", "Si", "Si", "Si", "Si", "Si", "Si", "Si", "Si", "Si", "Si", "Si", "Si", "Si", "Si", "Si", "Si", "Si", "Si", "Si", "Si", "Si", "Si", "Si", "Si", "Si", "Si", "Si", "Si", "Si", "Si", "Si", "Si", "Si", "Si", "Si", "Si", "Si", "Si", "Si", "Si", "Si", "Si", "P", "Si", "Si", "Si", "Si", "Si", "Si", "P", "P", "P", "P", "P", "P", "W", "W", "W", "W", "W", "P", "P", "P", "P", "P", "P", "P", "P", "P", "P", "P", "P", "W", "W", "W", "W", "W", "W", "P", "P", "P", "P", "P", "P", "P", "P", "P", "P", "P", "P", "W", "W", "W", "W", "W", "W", "P", "P", "P", "P", "P", "P", "P", "P", "P", "P", "P", "P", "W", "W", "W", "W", "W", "W", "P", "P", "P", "P", "P", "P", "P", "P", "P", "P", "P", "P", "W", "W", "W", "W", "W", "W"], "cartesian_positions_angstrom": [[-3.329, -7.425, -15.444], [-5.958, -5.624, -15.46], [-3.971, -0.218, -15.43], [-1.352, -2.045, -15.412], [-8.438, -3.807, -15.41], [-6.484, 1.555, -15.35], [-5.013, -9.864, -14.447], [-5.606, -2.669, -14.453], [-3.089, -4.406, -14.426], [-10.146, -6.26, -14.407], [-7.598, -8.06, -14.407], [-8.355, -0.807, -14.345], [-10.396, -3.868, -14.066], [-5.302, -7.502, -14.064], [-8.491, 1.567, -13.958], [-3.301, -2.023, -13.951], [-5.939, -0.343, -13.866], [-7.853, -5.64, -13.822], [-4.404, -5.486, -13.08], [-4.453, 1.3, -12.977], [-2.25, -0.087, -12.937], [-6.172, -4.148, -12.94], [-7.128, 3.249, -12.856], [-9.391, -1.905, -12.513], [-9.327, -4.213, -12.047], [-1.962, -3.002, -11.834], [-4.4, -1.361, -11.796], [-7.335, -1.031, -11.757], [-5.553, -8.014, -11.556], [-0.757, -1.021, -11.496], [-7.438, -6.618, -11.479], [-5.339, 2.716, -11.506], [-3.666, -6.64, -11.315], [-6.03, -2.848, -11.116], [-3.864, -0.024, -9.801], [-9.562, -4.196, -9.705], [-5.775, -9.468, -9.702], [-7.683, 0.083, -9.7], [-1.935, -4.003, -9.674], [-5.755, 1.404, -9.599], [-0.028, 0.04, -9.573], [-7.673, -5.526, -9.451], [-3.772, -5.366, -9.399], [-5.785, -4.187, -9.306], [-9.575, -2.708, -7.798], [-3.829, -1.309, -7.774], [-7.685, -1.3, -7.76], [-5.773, -8.198, -7.706], [-1.918, -2.679, -7.733], [-7.686, 4.086, -7.678], [-5.774, 2.709, -7.653], [-3.83, -6.855, -7.633], [-7.69, -6.868, -7.581], [-5.758, -2.644, -7.594], [-5.756, -4.072, -5.738], [-5.782, 1.336, -5.755], [-1.928, -4.056, -5.798], [-5.759, -9.529, -5.77], [-9.594, -4.063, -5.819], [-3.837, -0.0, -5.795], [-7.683, -5.426, -5.742], [0.022, 0.012, -5.768], [-3.835, -5.442, -5.754], [-7.717, -0.002, -5.784], [-3.846, -1.36, -3.846], [-7.693, -6.8, -3.846], [-7.693, 4.08, -3.846], [-3.846, -6.8, -3.846], [-7.693, -1.36, -3.846], [-5.77, -8.159, -3.846], [-5.77, -2.72, -3.846], [-9.616, -2.72, -3.846], [-1.923, -2.72, -3.846], [-5.77, 2.72, -3.846], [-5.77, -9.519, -1.923], [-5.77, -4.08, -1.923], [-9.616, -4.08, -1.923], [-1.923, -4.08, -1.923], [-5.77, 1.36, -1.923], [-3.846, -5.44, -1.923], [-3.846, 0.0, -1.923], [-7.693, 0.0, -1.923], [0.0, 0.0, -1.923], [-7.693, -5.44, -1.923], [-3.846, -6.8, 0.0], [-3.846, -1.36, 0.0], [-7.693, -1.36, 0.0], [-7.693, 4.08, 0.0], [-7.693, -6.8, 0.0], [-1.923, -2.72, 0.0], [-5.77, -8.159, 0.0], [-5.77, 2.72, 0.0], [-9.616, -2.72, 0.0], [-5.77, -2.72, 0.0], [-1.923, -4.08, 1.923], [-5.77, -9.519, 1.923], [-5.77, 1.36, 1.923], [-9.616, -4.08, 1.923], [-5.77, -4.08, 1.923], [0.0, 0.0, 1.923], [-3.846, -5.44, 1.923], [-7.693, -5.44, 1.923], [-7.693, 0.0, 1.923], [-3.846, 0.0, 1.923], [-7.693, 4.08, 3.846], [-3.846, -6.8, 3.846], [-7.693, -6.8, 3.846], [-7.693, -1.36, 3.846], [-3.846, -1.36, 3.846], [-9.616, -2.72, 3.846], [-1.923, -2.72, 3.846], [-5.77, -2.72, 3.846], [-5.77, 2.72, 3.846], [-5.77, -8.159, 3.846], [-9.603, -4.085, 5.755], [-1.93, -4.077, 5.766], [-5.748, -4.04, 5.802], [-5.793, 1.337, 5.789], [-5.767, -9.554, 5.727], [-7.706, -0.029, 5.806], [0.011, -0.008, 5.78], [-3.855, -0.009, 5.825], [-7.672, -5.413, 5.718], [-3.847, -5.421, 5.748], [-7.711, -6.896, 7.509], [-3.832, -6.835, 7.61], [-5.748, -8.181, 7.601], [-1.948, -2.68, 7.661], [-5.704, -2.658, 7.756], [-9.631, -2.741, 7.679], [-7.728, 4.075, 7.711], [-5.81, 2.724, 7.696], [-7.681, -1.379, 7.773], [-3.817, -1.261, 7.865], [-7.778, -5.433, 9.256], [-5.715, -4.267, 9.464], [-1.93, -4.112, 9.493], [-9.745, -4.208, 9.5], [-3.72, -5.574, 9.556], [-5.714, -9.443, 9.561], [-7.616, 0.096, 9.633], [-0.113, -0.136, 9.715], [-5.735, 1.516, 9.729], [-3.814, 0.165, 9.861], [-5.466, -7.779, 11.185], [-7.169, -6.216, 11.294], [-1.886, -3.119, 11.59], [-9.989, -3.291, 11.613], [-6.286, -4.171, 11.638], [-3.493, -6.664, 11.653], [-7.491, -0.722, 11.84], [-0.567, -1.223, 11.864], [-5.712, 2.311, 12.009], [-3.674, -0.039, 12.284], [-7.915, -2.905, 12.515], [-5.584, -1.189, 13.03], [-8.873, 0.684, 13.012], [-3.551, -3.223, 13.166], [-5.745, -8.557, 13.22], [-8.194, -6.648, 13.209], [-10.8, -4.705, 13.223], [-6.614, 3.799, 13.821], [-1.534, 0.066, 13.878], [-5.853, -3.482, 13.929], [-4.133, 1.914, 13.926], [-3.354, -5.47, 13.961], [-7.941, 1.764, 14.715], [-4.812, -7.277, 14.745], [-2.804, -1.888, 14.747], [-7.275, -5.39, 14.798], [-5.439, 0.013, 14.832], [-9.898, -3.56, 14.87], [-9.59, -0.645, 15.688], [-7.063, -2.363, 15.678], [-7.786, 4.833, 15.724], [-5.243, 3.038, 15.739], [-2.654, 1.184, 15.753], [-4.505, -4.327, 15.764], [-9.277, -5.466, 16.344], [-6.726, -7.302, 16.367], [-4.75, -1.903, 16.356], [-7.334, -0.05, 16.363], [-2.189, -3.712, 16.366], [-4.18, -9.121, 16.371], [-0.879, -1.813, 17.329], [-2.799, -7.235, 17.313], [-6.032, 1.832, 17.343], [-7.924, -3.579, 17.29], [-3.47, 0.004, 17.351], [-5.392, -5.456, 17.359], [-10.705, -4.783, 18.253], [-8.777, 0.64, 18.265], [-8.148, -6.584, 18.247], [-6.208, -1.185, 18.262], [-5.578, -8.413, 18.258], [-3.635, -2.992, 18.255], [-8.533, -1.746, 18.876], [-6.621, 3.71, 18.87], [-5.972, -3.564, 18.868], [-4.062, 1.894, 18.872], [-3.408, -5.381, 18.863], [-1.495, 0.07, 18.862], [-9.866, -3.609, 19.852], [-7.941, 1.832, 19.853], [-7.305, -5.424, 19.855], [-5.375, 0.012, 19.852], [-4.736, -7.242, 19.858], [-2.811, -1.798, 19.848], [-7.754, 4.823, 20.763], [-9.674, -0.626, 20.771], [-5.191, 3.01, 20.781], [-7.101, -2.434, 20.776], [-2.623, 1.188, 20.778], [-4.539, -4.253, 20.777], [-2.22, -3.676, 21.36], [-4.147, -9.115, 21.375], [-7.345, -0.049, 21.368], [-9.272, -5.485, 21.373], [-4.772, -1.866, 21.373], [-6.702, -7.303, 21.38], [-0.898, -1.78, 22.359], [-2.82, -7.238, 22.372], [-6.028, 1.822, 22.369], [-7.935, -3.61, 22.378], [-3.45, 0.014, 22.384], [-5.363, -5.435, 22.379], [-10.704, -4.792, 23.27], [-8.795, 0.645, 23.259], [-8.137, -6.592, 23.285], [-6.209, -1.166, 23.278], [-5.575, -8.414, 23.319], [-3.634, -2.985, 23.295], [-8.542, -1.734, 23.885], [-6.62, 3.721, 23.874], [-5.956, -3.566, 23.902], [-4.056, 1.905, 23.879], [-3.401, -5.375, 23.932], [-1.484, 0.077, 23.926]]}}, {"contact_face": "(001)", "contact_strains_percent": [2.4, -4.2], "area_angstrom2": 104.6, "formula": "P61Si130W30", "electron_barrier_eV": 0.59, "hole_barrier_eV": 0.53, "interface_energy_J_per_m2": 1.34, "k_mesh": [4, 2, 1], "largest_force_eV_per_angstrom": 0.092, "relaxation_settled": true, "thickest_mixed_layer_angstrom": 0.0, "contact_atoms": 91, "contact_atoms_over_3.6_angstrom_from_the_semiconductors": 54, "structure_from_the_learned_potential": {"lattice_angstrom": [[-7.693, 5.44, 0.0], [-3.846, -10.879, 0.0], [3.981, 2.785, 37.741]], "species": ["P", "P", "P", "P", "P", "P", "P", "P", "P", "P", "P", "P", "W", "W", "W", "W", "W", "W", "P", "P", "P", "P", "P", "P", "Si", "Si", "Si", "Si", "Si", "Si", "Si", "Si", "Si", "Si", "Si", "Si", "Si", "Si", "Si", "Si", "Si", "Si", "Si", "Si", "Si", "Si", "Si", "Si", "Si", "Si", "Si", "Si", "Si", "Si", "Si", "Si", "Si", "Si", "Si", "Si", "Si", "Si", "Si", "Si", "Si", "Si", "Si", "Si", "Si", "Si", "Si", "Si", "Si", "Si", "Si", "Si", "Si", "Si", "Si", "Si", "Si", "Si", "Si", "Si", "Si", "Si", "Si", "Si", "Si", "Si", "Si", "Si", "Si", "Si", "Si", "Si", "Si", "Si", "Si", "Si", "Si", "Si", "Si", "Si", "Si", "Si", "Si", "Si", "Si", "Si", "Si", "Si", "Si", "Si", "Si", "Si", "Si", "Si", "Si", "Si", "Si", "Si", "Si", "Si", "Si", "Si", "Si", "Si", "Si", "Si", "Si", "Si", "Si", "Si", "Si", "Si", "Si", "Si", "Si", "Si", "Si", "Si", "Si", "Si", "Si", "Si", "Si", "Si", "Si", "Si", "Si", "Si", "Si", "Si", "P", "P", "P", "P", "P", "P", "P", "W", "W", "W", "W", "W", "W", "P", "P", "P", "P", "P", "P", "P", "P", "P", "P", "P", "P", "W", "W", "W", "W", "W", "W", "P", "P", "P", "P", "P", "P", "P", "P", "P", "P", "P", "P", "W", "W", "W", "W", "W", "W", "P", "P", "P", "P", "P", "P", "P", "P", "P", "P", "P", "P", "W", "W", "W", "W", "W", "W"], "cartesian_positions_angstrom": [[-4.935, -9.726, -15.435], [-4.289, 1.141, -15.405], [-7.479, 1.142, -15.368], [-3.043, -4.299, -15.38], [-6.241, -4.213, -15.337], [-9.445, -4.248, -15.251], [-4.865, -6.804, -14.472], [-2.846, -1.358, -14.474], [-7.994, -6.76, -14.42], [-6.085, -1.294, -14.422], [-7.482, 4.037, -14.423], [-9.385, -1.343, -14.388], [-6.463, -8.568, -14.032], [-5.816, 2.322, -13.984], [-1.427, -3.208, -13.982], [-4.58, -3.084, -13.906], [-3.369, -8.598, -13.815], [-7.754, -3.049, -13.665], [-2.475, 0.201, -12.969], [-5.064, -5.237, -12.957], [-0.2, 0.114, -12.885], [-7.373, -5.299, -12.869], [-5.85, 0.21, -12.855], [-9.423, 0.166, -12.816], [-7.642, -1.01, -11.879], [-3.968, -1.191, -11.776], [-9.535, -3.014, -11.762], [-5.912, -2.927, -11.744], [-3.675, -6.688, -11.73], [-5.703, -8.14, -11.608], [-1.931, -2.653, -11.556], [-5.736, 2.832, -11.526], [-7.63, -6.801, -11.205], [-7.675, 4.084, -11.191], [-7.682, -0.012, -9.692], [-3.896, -0.016, -9.681], [-5.776, 1.389, -9.643], [-1.957, 1.365, -9.668], [-5.728, -4.094, -9.678], [-1.908, -4.071, -9.66], [-3.789, -5.473, -9.672], [-9.594, -4.058, -9.639], [-3.851, -10.786, -9.418], [-7.666, -5.373, -9.412], [-5.74, -2.712, -7.747], [-1.916, -2.725, -7.71], [-5.783, -8.158, -7.717], [-7.67, -1.352, -7.747], [-5.775, 2.718, -7.68], [-3.83, -1.348, -7.733], [-9.605, -2.683, -7.726], [-3.851, -6.795, -7.724], [-7.691, 4.081, -7.603], [-7.696, -6.803, -7.591], [-5.76, -4.063, -5.793], [-5.767, 1.35, -5.768], [-1.922, -4.084, -5.78], [-5.769, -9.513, -5.779], [-9.612, -4.056, -5.788], [-3.841, -0.005, -5.784], [-7.69, -5.412, -5.724], [0.005, 0.022, -5.726], [-3.85, -5.442, -5.783], [-7.688, -0.008, -5.791], [-3.846, -1.36, -3.846], [-7.693, -6.8, -3.846], [-7.693, 4.08, -3.846], [-3.846, -6.8, -3.846], [-7.693, -1.36, -3.846], [-5.77, -8.159, -3.846], [-5.77, -2.72, -3.846], [-9.616, -2.72, -3.846], [-1.923, -2.72, -3.846], [-5.77, 2.72, -3.846], [-5.77, -9.519, -1.923], [-5.77, -4.08, -1.923], [-9.616, -4.08, -1.923], [-1.923, -4.08, -1.923], [-5.77, 1.36, -1.923], [-3.846, -5.44, -1.923], [-3.846, 0.0, -1.923], [-7.693, 0.0, -1.923], [0.0, 0.0, -1.923], [-7.693, -5.44, -1.923], [-3.846, -6.8, 0.0], [-3.846, -1.36, 0.0], [-7.693, -1.36, 0.0], [-7.693, 4.08, 0.0], [-7.693, -6.8, 0.0], [-1.923, -2.72, 0.0], [-5.77, -8.159, 0.0], [-5.77, 2.72, 0.0], [-9.616, -2.72, 0.0], [-5.77, -2.72, 0.0], [-1.923, -4.08, 1.923], [-5.77, -9.519, 1.923], [-5.77, 1.36, 1.923], [-9.616, -4.08, 1.923], [-5.77, -4.08, 1.923], [0.0, 0.0, 1.923], [-3.846, -5.44, 1.923], [-7.693, -5.44, 1.923], [-7.693, 0.0, 1.923], [-3.846, 0.0, 1.923], [-7.693, 4.08, 3.846], [-3.846, -6.8, 3.846], [-7.693, -6.8, 3.846], [-7.693, -1.36, 3.846], [-3.846, -1.36, 3.846], [-9.616, -2.72, 3.846], [-1.923, -2.72, 3.846], [-5.77, -2.72, 3.846], [-5.77, 2.72, 3.846], [-5.77, -8.159, 3.846], [-9.617, -4.095, 5.745], [-1.92, -4.092, 5.744], [-5.777, -4.068, 5.801], [-5.78, 1.352, 5.765], [-5.77, -9.529, 5.753], [-7.694, -0.017, 5.798], [-0.0, -0.011, 5.773], [-3.856, 0.002, 5.769], [-7.7, -5.451, 5.79], [-3.85, -5.427, 5.77], [-5.763, -8.12, 7.629], [-9.62, -2.724, 7.642], [-1.935, -2.719, 7.638], [-3.835, -6.797, 7.683], [-7.7, 4.061, 7.698], [-3.832, -1.347, 7.702], [-7.726, -6.833, 7.715], [-5.767, -2.694, 7.748], [-5.799, 2.66, 7.716], [-7.71, -1.37, 7.758], [-1.953, -4.115, 9.508], [-9.627, -4.117, 9.508], [-5.727, -9.426, 9.543], [-5.765, -4.183, 9.586], [-3.755, 0.061, 9.592], [-3.852, -10.868, 9.603], [-5.799, 1.255, 9.632], [-7.717, -5.469, 9.646], [-3.846, -5.499, 9.65], [-7.798, -0.065, 9.738], [-1.672, -2.748, 11.352], [-5.716, 2.793, 11.396], [-9.889, -2.825, 11.417], [-5.86, -8.045, 11.466], [-7.621, 4.21, 11.613], [-3.345, -1.059, 11.621], [-7.745, -6.647, 11.704], [-3.913, -6.693, 11.72], [-5.693, -3.488, 11.815], [-8.453, -1.038, 11.903], [-5.584, -1.288, 12.174], [-8.704, 1.386, 13.121], [-2.14, 1.362, 13.164], [-10.391, -4.136, 13.164], [-4.027, -4.077, 13.176], [-5.454, 1.464, 13.186], [-7.329, -4.057, 13.205], [-2.536, -5.782, 13.829], [-7.034, -0.268, 13.849], [-3.847, -0.236, 13.886], [-5.698, -5.784, 13.892], [-0.529, -0.276, 13.921], [-8.822, -5.773, 13.94], [-8.466, 2.85, 14.752], [-3.943, -2.568, 14.76], [-10.362, -2.645, 14.771], [-7.182, -2.576, 14.794], [-5.887, -8.071, 14.81], [-5.262, 2.838, 14.838], [-4.104, -5.542, 15.697], [-2.16, -0.088, 15.711], [-8.614, -0.082, 15.714], [-10.468, -5.535, 15.728], [-7.242, -5.538, 15.729], [-5.398, -0.058, 15.754], [-2.438, -3.724, 16.325], [-5.61, -3.724, 16.324], [-8.796, -3.736, 16.347], [-6.941, 1.708, 16.352], [-4.317, -9.182, 16.358], [-3.698, 1.693, 16.37], [-6.732, 3.956, 17.366], [-2.259, -1.48, 17.354], [-8.656, -1.484, 17.346], [-5.459, -1.487, 17.356], [-4.161, -6.929, 17.339], [-7.36, -6.932, 17.363], [-10.441, -3.987, 18.235], [-2.123, 1.456, 18.241], [-8.549, 1.463, 18.234], [-5.342, 1.462, 18.25], [-4.056, -3.973, 18.227], [-7.231, -3.981, 18.236], [-2.526, -5.759, 18.836], [-5.714, -5.768, 18.852], [-0.599, -0.325, 18.854], [-8.915, -5.77, 18.856], [-3.819, -0.324, 18.866], [-7.005, -0.321, 18.854], [-10.384, -2.574, 19.851], [-5.9, -8.026, 19.876], [-8.469, 2.87, 19.864], [-5.25, 2.861, 19.885], [-3.997, -2.571, 19.866], [-7.157, -2.572, 19.866], [-10.496, -5.532, 20.747], [-2.177, -0.058, 20.755], [-8.586, -0.063, 20.727], [-5.372, -0.086, 20.803], [-4.088, -5.493, 20.758], [-7.258, -5.519, 20.763], [-6.92, 1.695, 21.381], [-2.432, -3.712, 21.343], [-8.813, -3.757, 21.319], [-5.616, -3.7, 21.416], [-4.322, -9.177, 21.352], [-3.703, 1.701, 21.406]]}, "structure_relaxed_in_r2scan": {"lattice_angstrom": [[-7.693, 5.44, 0.0], [-3.846, -10.879, 0.0], [4.056, 2.792, 37.769]], "species": ["P", "P", "P", "P", "P", "P", "P", "P", "P", "P", "P", "P", "W", "W", "W", "W", "W", "W", "P", "P", "P", "P", "P", "P", "Si", "Si", "Si", "Si", "Si", "Si", "Si", "Si", "Si", "Si", "Si", "Si", "Si", "Si", "Si", "Si", "Si", "Si", "Si", "Si", "Si", "Si", "Si", "Si", "Si", "Si", "Si", "Si", "Si", "Si", "Si", "Si", "Si", "Si", "Si", "Si", "Si", "Si", "Si", "Si", "Si", "Si", "Si", "Si", "Si", "Si", "Si", "Si", "Si", "Si", "Si", "Si", "Si", "Si", "Si", "Si", "Si", "Si", "Si", "Si", "Si", "Si", "Si", "Si", "Si", "Si", "Si", "Si", "Si", "Si", "Si", "Si", "Si", "Si", "Si", "Si", "Si", "Si", "Si", "Si", "Si", "Si", "Si", "Si", "Si", "Si", "Si", "Si", "Si", "Si", "Si", "Si", "Si", "Si", "Si", "Si", "Si", "Si", "Si", "Si", "Si", "Si", "Si", "Si", "Si", "Si", "Si", "Si", "Si", "Si", "Si", "Si", "Si", "Si", "Si", "Si", "Si", "Si", "Si", "Si", "Si", "Si", "Si", "Si", "Si", "Si", "Si", "Si", "Si", "Si", "P", "P", "P", "P", "P", "P", "P", "W", "W", "W", "W", "W", "W", "P", "P", "P", "P", "P", "P", "P", "P", "P", "P", "P", "P", "W", "W", "W", "W", "W", "W", "P", "P", "P", "P", "P", "P", "P", "P", "P", "P", "P", "P", "W", "W", "W", "W", "W", "W", "P", "P", "P", "P", "P", "P", "P", "P", "P", "P", "P", "P", "W", "W", "W", "W", "W", "W"], "cartesian_positions_angstrom": [[-4.98, -9.738, -15.462], [-4.361, 1.139, -15.442], [-7.573, 1.132, -15.426], [-3.167, -4.301, -15.416], [-6.324, -4.216, -15.386], [-9.505, -4.267, -15.294], [-4.92, -6.859, -14.513], [-2.925, -1.41, -14.508], [-8.04, -6.826, -14.45], [-6.228, -1.304, -14.481], [-7.596, 3.982, -14.44], [-9.467, -1.388, -14.432], [-6.508, -8.601, -14.032], [-5.894, 2.306, -14.024], [-1.512, -3.243, -14.022], [-4.683, -3.04, -13.929], [-3.399, -8.636, -13.82], [-7.822, -3.082, -13.684], [-2.564, 0.118, -13.008], [-5.091, -5.259, -13.022], [-0.268, 0.084, -12.908], [-7.387, -5.352, -12.91], [-6.076, 0.22, -12.925], [-9.517, 0.136, -12.863], [-7.803, -1.071, -11.824], [-3.76, -1.375, -11.679], [-9.584, -2.977, -11.721], [-5.971, -2.962, -11.776], [-3.697, -6.66, -11.72], [-5.691, -8.155, -11.643], [-1.776, -2.685, -11.55], [-5.719, 2.826, -11.563], [-7.614, -6.819, -11.202], [-7.617, 4.118, -11.161], [-7.688, -0.036, -9.655], [-3.893, -0.033, -9.687], [-5.778, 1.37, -9.689], [-1.943, 1.366, -9.686], [-5.731, -4.072, -9.659], [-1.886, -4.073, -9.652], [-3.785, -5.453, -9.66], [-9.576, -4.049, -9.611], [-3.831, -10.771, -9.401], [-7.652, -5.377, -9.418], [-5.729, -2.704, -7.726], [-1.91, -2.721, -7.709], [-5.783, -8.167, -7.728], [-7.66, -1.356, -7.711], [-5.771, 2.701, -7.713], [-3.824, -1.341, -7.723], [-9.596, -2.675, -7.711], [-3.854, -6.796, -7.722], [-7.681, 4.074, -7.605], [-7.695, -6.813, -7.598], [-5.758, -4.073, -5.79], [-5.762, 1.358, -5.777], [-1.922, -4.08, -5.782], [-5.765, -9.514, -5.783], [-9.612, -4.06, -5.785], [-3.836, -0.0, -5.779], [-7.692, -5.419, -5.73], [0.008, 0.015, -5.728], [-3.846, -5.445, -5.782], [-7.683, 0.003, -5.778], [-3.846, -1.36, -3.846], [-7.693, -6.8, -3.846], [-7.693, 4.08, -3.846], [-3.846, -6.8, -3.846], [-7.693, -1.36, -3.846], [-5.77, -8.159, -3.846], [-5.77, -2.72, -3.846], [-9.616, -2.72, -3.846], [-1.923, -2.72, -3.846], [-5.77, 2.72, -3.846], [-5.77, -9.519, -1.923], [-5.77, -4.08, -1.923], [-9.616, -4.08, -1.923], [-1.923, -4.08, -1.923], [-5.77, 1.36, -1.923], [-3.846, -5.44, -1.923], [-3.846, 0.0, -1.923], [-7.693, 0.0, -1.923], [0.0, 0.0, -1.923], [-7.693, -5.44, -1.923], [-3.846, -6.8, 0.0], [-3.846, -1.36, 0.0], [-7.693, -1.36, 0.0], [-7.693, 4.08, 0.0], [-7.693, -6.8, 0.0], [-1.923, -2.72, 0.0], [-5.77, -8.159, 0.0], [-5.77, 2.72, 0.0], [-9.616, -2.72, 0.0], [-5.77, -2.72, 0.0], [-1.923, -4.08, 1.923], [-5.77, -9.519, 1.923], [-5.77, 1.36, 1.923], [-9.616, -4.08, 1.923], [-5.77, -4.08, 1.923], [0.0, 0.0, 1.923], [-3.846, -5.44, 1.923], [-7.693, -5.44, 1.923], [-7.693, 0.0, 1.923], [-3.846, 0.0, 1.923], [-7.693, 4.08, 3.846], [-3.846, -6.8, 3.846], [-7.693, -6.8, 3.846], [-7.693, -1.36, 3.846], [-3.846, -1.36, 3.846], [-9.616, -2.72, 3.846], [-1.923, -2.72, 3.846], [-5.77, -2.72, 3.846], [-5.77, 2.72, 3.846], [-5.77, -8.159, 3.846], [-9.61, -4.093, 5.745], [-1.916, -4.085, 5.747], [-5.768, -4.063, 5.805], [-5.778, 1.358, 5.766], [-5.767, -9.533, 5.749], [-7.688, -0.014, 5.801], [0.005, -0.013, 5.776], [-3.855, 0.003, 5.77], [-7.691, -5.448, 5.792], [-3.841, -5.424, 5.769], [-5.751, -8.117, 7.614], [-9.604, -2.724, 7.639], [-1.934, -2.713, 7.642], [-3.823, -6.8, 7.676], [-7.701, 4.069, 7.708], [-3.825, -1.329, 7.714], [-7.713, -6.825, 7.72], [-5.756, -2.682, 7.748], [-5.792, 2.677, 7.707], [-7.698, -1.359, 7.767], [-1.945, -4.126, 9.502], [-9.618, -4.124, 9.502], [-5.711, -9.401, 9.538], [-5.752, -4.181, 9.574], [-3.753, 0.088, 9.606], [-3.851, -10.872, 9.621], [-5.789, 1.306, 9.642], [-7.697, -5.474, 9.662], [-3.841, -5.512, 9.646], [-7.777, -0.057, 9.75], [-1.712, -2.748, 11.338], [-5.746, 2.839, 11.425], [-9.853, -2.823, 11.402], [-5.836, -8.049, 11.492], [-7.67, 4.218, 11.634], [-3.346, -1.061, 11.605], [-7.702, -6.646, 11.729], [-3.873, -6.681, 11.725], [-5.686, -3.557, 11.831], [-8.44, -1.037, 11.903], [-5.541, -1.332, 12.206], [-8.696, 1.42, 13.121], [-2.149, 1.357, 13.18], [-10.379, -4.104, 13.158], [-3.997, -4.063, 13.181], [-5.454, 1.481, 13.184], [-7.359, -4.058, 13.189], [-2.514, -5.769, 13.83], [-7.02, -0.251, 13.836], [-3.868, -0.234, 13.881], [-5.697, -5.795, 13.826], [-0.503, -0.232, 13.949], [-8.864, -5.76, 13.931], [-8.46, 2.87, 14.743], [-3.956, -2.564, 14.766], [-10.365, -2.622, 14.776], [-7.175, -2.571, 14.783], [-5.897, -8.061, 14.803], [-5.286, 2.856, 14.832], [-4.101, -5.538, 15.679], [-2.176, -0.105, 15.684], [-8.6, -0.088, 15.696], [-10.474, -5.531, 15.749], [-7.254, -5.542, 15.69], [-5.407, -0.056, 15.762], [-2.442, -3.74, 16.328], [-5.622, -3.733, 16.311], [-8.816, -3.75, 16.34], [-6.949, 1.697, 16.355], [-4.344, -9.191, 16.369], [-3.718, 1.684, 16.363], [-6.746, 3.949, 17.366], [-2.271, -1.483, 17.337], [-8.662, -1.489, 17.328], [-5.466, -1.501, 17.349], [-4.178, -6.929, 17.316], [-7.374, -6.925, 17.333], [-10.461, -3.969, 18.235], [-2.156, 1.467, 18.228], [-8.558, 1.456, 18.23], [-5.36, 1.45, 18.257], [-4.065, -3.982, 18.226], [-7.244, -3.981, 18.222], [-2.52, -5.755, 18.838], [-5.717, -5.762, 18.854], [-0.607, -0.305, 18.854], [-8.923, -5.761, 18.853], [-3.817, -0.321, 18.871], [-7.007, -0.325, 18.866], [-10.399, -2.569, 19.854], [-5.915, -8.019, 19.851], [-8.467, 2.871, 19.841], [-5.261, 2.87, 19.866], [-3.995, -2.581, 19.862], [-7.167, -2.59, 19.856], [-10.51, -5.528, 20.75], [-2.193, -0.052, 20.746], [-8.582, -0.071, 20.728], [-5.377, -0.092, 20.797], [-4.079, -5.5, 20.755], [-7.284, -5.54, 20.75], [-6.931, 1.686, 21.382], [-2.421, -3.723, 21.339], [-8.825, -3.769, 21.324], [-5.634, -3.734, 21.433], [-4.358, -9.179, 21.353], [-3.732, 1.689, 21.394]]}}, {"contact_face": "(001)", "contact_strains_percent": [-2.6, -3.3], "area_angstrom2": 83.7, "formula": "P61Si104W30", "electron_barrier_eV": 0.56, "hole_barrier_eV": 0.56, "interface_energy_J_per_m2": 1.43, "k_mesh": [4, 4, 1], "largest_force_eV_per_angstrom": 0.093, "relaxation_settled": true, "thickest_mixed_layer_angstrom": 0.0, "contact_atoms": 91, "contact_atoms_over_3.6_angstrom_from_the_semiconductors": 60, "structure_from_the_learned_potential": {"lattice_angstrom": [[7.693, 5.44, 0.0], [-7.693, 5.44, 0.0], [1.97, 2.672, 40.463]], "species": ["P", "P", "P", "P", "P", "P", "P", "P", "P", "P", "W", "W", "W", "W", "W", "P", "P", "P", "P", "P", "Si", "Si", "Si", "Si", "Si", "Si", "Si", "Si", "Si", "Si", "Si", "Si", "Si", "Si", "Si", "Si", "Si", "Si", "Si", "Si", "Si", "Si", "Si", "Si", "Si", "Si", "Si", "Si", "Si", "Si", "Si", "Si", "Si", "Si", "Si", "Si", "Si", "Si", "Si", "Si", "Si", "Si", "Si", "Si", "Si", "Si", "Si", "Si", "Si", "Si", "Si", "Si", "Si", "Si", "Si", "Si", "Si", "Si", "Si", "Si", "Si", "Si", "Si", "Si", "Si", "Si", "Si", "Si", "Si", "Si", "Si", "Si", "Si", "Si", "Si", "Si", "Si", "Si", "Si", "Si", "Si", "Si", "Si", "Si", "Si", "Si", "Si", "Si", "Si", "Si", "Si", "Si", "Si", "Si", "Si", "Si", "Si", "Si", "Si", "Si", "Si", "Si", "Si", "Si", "P", "P", "P", "P", "P", "P", "W", "W", "W", "W", "W", "P", "P", "P", "P", "P", "P", "P", "P", "P", "P", "W", "W", "W", "W", "W", "P", "P", "P", "P", "P", "P", "P", "P", "P", "P", "W", "W", "W", "W", "W", "P", "P", "P", "P", "P", "P", "P", "P", "P", "P", "W", "W", "W", "W", "W", "P", "P", "P", "P", "P", "P", "P", "P", "P", "P", "W", "W", "W", "W", "W"], "cartesian_positions_angstrom": [[-2.329, 5.678, -15.463], [-5.372, 5.678, -15.463], [6.886, 5.639, -15.462], [0.798, 5.636, -15.46], [3.838, 5.606, -15.311], [0.743, 2.709, -14.502], [-0.755, 8.15, -14.502], [-2.27, 2.703, -14.456], [2.26, 8.144, -14.454], [3.843, 2.692, -14.439], [0.738, 9.955, -14.057], [-0.749, 4.516, -14.054], [-3.85, 4.513, -14.008], [5.413, 4.487, -13.796], [2.266, 4.483, -13.78], [0.5, 1.167, -12.979], [-0.505, 6.61, -12.976], [5.929, 6.684, -12.889], [1.76, 6.684, -12.885], [-3.843, 6.62, -12.869], [2.07, 2.529, -11.8], [-2.043, 7.986, -11.789], [3.852, 4.347, -11.73], [0.064, 4.1, -11.66], [-0.036, 9.528, -11.649], [-3.841, 4.021, -11.537], [-1.894, 2.772, -11.238], [1.914, 8.203, -11.227], [1.962, 1.396, -9.69], [-1.945, 6.834, -9.688], [-0.018, 5.442, -9.686], [0.036, 0.002, -9.686], [-3.839, 5.436, -9.64], [3.856, 5.455, -9.646], [5.804, 6.755, -9.453], [1.91, 6.749, -9.444], [0.02, 9.528, -7.73], [-0.009, 4.088, -7.73], [3.854, 4.067, -7.736], [1.919, 2.728, -7.743], [-1.908, 8.166, -7.74], [-3.841, 4.091, -7.688], [-1.921, 2.727, -7.61], [1.931, 8.167, -7.606], [1.929, 6.781, -5.731], [-1.916, 6.813, -5.792], [-1.92, 1.343, -5.733], [1.921, 1.375, -5.794], [-3.845, 5.456, -5.77], [0.006, -0.004, -5.784], [-0.001, 5.437, -5.783], [3.851, 5.422, -5.785], [-3.846, 4.08, -3.846], [0.0, 9.519, -3.846], [0.0, 4.08, -3.846], [3.846, 4.08, -3.846], [-1.923, 8.159, -3.846], [1.923, 2.72, -3.846], [1.923, 8.159, -3.846], [-1.923, 2.72, -3.846], [-1.923, 6.8, -1.923], [1.923, 1.36, -1.923], [1.923, 6.8, -1.923], [-1.923, 1.36, -1.923], [-7.693, 5.44, -1.923], [3.846, 5.44, -1.923], [-3.846, 5.44, -1.923], [0.0, 5.44, -1.923], [0.0, 9.519, 0.0], [3.846, 4.08, 0.0], [-3.846, 4.08, 0.0], [0.0, 4.08, 0.0], [1.923, 2.72, 0.0], [-1.923, 2.72, 0.0], [-1.923, 8.159, 0.0], [1.923, 8.159, 0.0], [1.923, 1.36, 1.923], [-1.923, 1.36, 1.923], [-1.923, 6.8, 1.923], [1.923, 6.8, 1.923], [3.846, 5.44, 1.923], [0.0, 5.44, 1.923], [-7.693, 5.44, 1.923], [-3.846, 5.44, 1.923], [3.846, 4.08, 3.846], [0.0, 4.08, 3.846], [0.0, 9.519, 3.846], [-3.846, 4.08, 3.846], [-1.923, 2.72, 3.846], [1.923, 8.159, 3.846], [1.923, 2.72, 3.846], [-1.923, 8.159, 3.846], [-1.928, 1.355, 5.763], [1.912, 6.78, 5.745], [1.931, 1.342, 5.741], [-1.927, 6.816, 5.789], [-0.021, 5.431, 5.782], [-3.834, 5.432, 5.778], [3.846, 5.436, 5.79], [-0.008, 0.001, 5.777], [1.929, 2.742, 7.614], [1.908, 8.183, 7.618], [-1.932, 8.192, 7.724], [-3.835, 4.045, 7.693], [-0.02, 4.042, 7.697], [-0.004, 9.531, 7.717], [-1.932, 2.655, 7.719], [3.834, 4.098, 7.75], [-5.741, 6.774, 9.452], [1.889, 6.8, 9.478], [-1.917, 6.718, 9.559], [-3.844, 5.413, 9.607], [0.009, 5.41, 9.612], [-7.628, 5.44, 9.658], [5.75, 6.732, 9.666], [3.74, 5.424, 9.722], [1.68, 2.62, 11.347], [2.153, 8.122, 11.365], [-1.925, 2.861, 11.44], [-0.002, 4.216, 11.658], [-3.83, 4.244, 11.659], [-1.896, 7.524, 11.741], [0.57, 9.821, 11.747], [3.061, 4.423, 11.851], [5.79, 4.28, 12.088], [2.674, 6.833, 13.141], [1.252, 1.359, 13.148], [-0.315, 6.832, 13.158], [-3.454, 6.835, 13.177], [-1.882, 1.498, 13.213], [1.181, 5.11, 13.83], [-4.924, 5.109, 13.88], [4.292, 5.176, 13.879], [7.331, 5.176, 13.891], [-1.878, 5.108, 13.928], [1.214, 2.831, 14.76], [-0.328, 8.305, 14.768], [-3.422, 8.309, 14.777], [2.726, 8.274, 14.776], [-1.879, 2.866, 14.86], [-0.348, 5.342, 15.732], [-3.412, 5.341, 15.741], [2.712, 5.349, 15.744], [-6.478, 5.345, 15.756], [5.811, 5.372, 15.798], [1.182, 7.162, 16.361], [-4.943, 7.167, 16.363], [-1.879, 7.168, 16.362], [-0.319, 1.718, 16.39], [4.254, 7.155, 16.392], [2.732, 3.958, 17.379], [-0.33, 3.962, 17.38], [-1.88, 9.388, 17.395], [1.198, 9.393, 17.388], [-3.428, 3.958, 17.387], [2.727, 6.913, 18.307], [-0.345, 6.914, 18.294], [-1.879, 1.474, 18.309], [1.207, 1.475, 18.306], [-3.414, 6.915, 18.294], [-4.956, 5.112, 18.926], [-0.34, 10.551, 18.923], [-1.88, 5.112, 18.913], [1.194, 5.112, 18.925], [4.271, 5.111, 18.922], [2.734, 8.313, 19.938], [-0.342, 8.312, 19.927], [-1.879, 2.88, 19.93], [1.199, 2.874, 19.938], [-3.419, 8.312, 19.927], [2.74, 5.358, 20.856], [-0.348, 5.357, 20.856], [5.812, 5.356, 20.856], [-6.501, 5.358, 20.857], [-3.413, 5.357, 20.856], [-4.955, 7.156, 21.468], [-0.35, 1.72, 21.472], [-1.88, 7.159, 21.464], [1.194, 7.156, 21.469], [4.282, 7.16, 21.47], [2.745, 3.954, 22.483], [-0.36, 3.956, 22.487], [-1.881, 9.4, 22.485], [1.187, 9.394, 22.484], [-3.402, 3.956, 22.487], [2.743, 6.905, 23.392], [-0.359, 6.898, 23.416], [-1.881, 1.487, 23.444], [1.191, 1.466, 23.392], [-3.402, 6.897, 23.415], [-4.947, 5.11, 23.988], [-0.349, 10.561, 24.022], [-1.881, 5.076, 24.075], [1.186, 5.111, 23.987], [4.28, 5.12, 24.023]]}, "structure_relaxed_in_r2scan": {"lattice_angstrom": [[7.693, 5.44, 0.0], [-7.693, 5.44, 0.0], [1.971, 2.722, 40.45]], "species": ["P", "P", "P", "P", "P", "P", "P", "P", "P", "P", "W", "W", "W", "W", "W", "P", "P", "P", "P", "P", "Si", "Si", "Si", "Si", "Si", "Si", "Si", "Si", "Si", "Si", "Si", "Si", "Si", "Si", "Si", "Si", "Si", "Si", "Si", "Si", "Si", "Si", "Si", "Si", "Si", "Si", "Si", "Si", "Si", "Si", "Si", "Si", "Si", "Si", "Si", "Si", "Si", "Si", "Si", "Si", "Si", "Si", "Si", "Si", "Si", "Si", "Si", "Si", "Si", "Si", "Si", "Si", "Si", "Si", "Si", "Si", "Si", "Si", "Si", "Si", "Si", "Si", "Si", "Si", "Si", "Si", "Si", "Si", "Si", "Si", "Si", "Si", "Si", "Si", "Si", "Si", "Si", "Si", "Si", "Si", "Si", "Si", "Si", "Si", "Si", "Si", "Si", "Si", "Si", "Si", "Si", "Si", "Si", "Si", "Si", "Si", "Si", "Si", "Si", "Si", "Si", "Si", "Si", "Si", "P", "P", "P", "P", "P", "P", "W", "W", "W", "W", "W", "P", "P", "P", "P", "P", "P", "P", "P", "P", "P", "W", "W", "W", "W", "W", "P", "P", "P", "P", "P", "P", "P", "P", "P", "P", "W", "W", "W", "W", "W", "P", "P", "P", "P", "P", "P", "P", "P", "P", "P", "W", "W", "W", "W", "W", "P", "P", "P", "P", "P", "P", "P", "P", "P", "P", "W", "W", "W", "W", "W"], "cartesian_positions_angstrom": [[-2.341, 5.637, -15.468], [-5.374, 5.637, -15.469], [6.879, 5.594, -15.459], [0.788, 5.59, -15.454], [3.829, 5.561, -15.318], [0.745, 2.71, -14.528], [-0.772, 8.153, -14.529], [-2.298, 2.686, -14.473], [2.272, 8.128, -14.467], [3.837, 2.68, -14.443], [0.752, 9.915, -14.055], [-0.78, 4.473, -14.049], [-3.856, 4.46, -14.01], [5.4, 4.474, -13.747], [2.262, 4.466, -13.724], [0.537, 1.163, -13.012], [-0.559, 6.606, -13.013], [5.942, 6.679, -12.899], [1.731, 6.682, -12.893], [-3.851, 6.583, -12.883], [2.122, 2.488, -11.778], [-2.117, 7.939, -11.769], [3.847, 4.318, -11.68], [0.149, 4.141, -11.698], [-0.118, 9.557, -11.685], [-3.848, 4.015, -11.548], [-1.856, 2.796, -11.267], [1.866, 8.22, -11.244], [1.957, 1.377, -9.666], [-1.951, 6.814, -9.666], [-0.012, 5.426, -9.68], [0.024, -0.014, -9.682], [-3.844, 5.418, -9.643], [3.857, 5.5, -9.642], [5.832, 6.786, -9.461], [1.881, 6.773, -9.447], [0.017, 9.525, -7.724], [-0.01, 4.085, -7.723], [3.854, 4.087, -7.741], [1.922, 2.733, -7.736], [-1.912, 8.169, -7.734], [-3.843, 4.083, -7.69], [-1.919, 2.73, -7.602], [1.926, 8.169, -7.598], [1.929, 6.782, -5.728], [-1.918, 6.813, -5.79], [-1.923, 1.343, -5.73], [1.923, 1.375, -5.792], [-3.844, 5.452, -5.775], [0.006, 0.0, -5.785], [-0.001, 5.44, -5.784], [3.85, 5.424, -5.784], [-3.846, 4.08, -3.846], [0.0, 9.519, -3.846], [0.0, 4.08, -3.846], [3.846, 4.08, -3.846], [-1.923, 8.159, -3.846], [1.923, 2.72, -3.846], [1.923, 8.159, -3.846], [-1.923, 2.72, -3.846], [-1.923, 6.8, -1.923], [1.923, 1.36, -1.923], [1.923, 6.8, -1.923], [-1.923, 1.36, -1.923], [-7.693, 5.44, -1.923], [3.846, 5.44, -1.923], [-3.846, 5.44, -1.923], [0.0, 5.44, -1.923], [0.0, 9.519, 0.0], [3.846, 4.08, 0.0], [-3.846, 4.08, 0.0], [0.0, 4.08, 0.0], [1.923, 2.72, 0.0], [-1.923, 2.72, 0.0], [-1.923, 8.159, 0.0], [1.923, 8.159, 0.0], [1.923, 1.36, 1.923], [-1.923, 1.36, 1.923], [-1.923, 6.8, 1.923], [1.923, 6.8, 1.923], [3.846, 5.44, 1.923], [0.0, 5.44, 1.923], [-7.693, 5.44, 1.923], [-3.846, 5.44, 1.923], [3.846, 4.08, 3.846], [0.0, 4.08, 3.846], [0.0, 9.519, 3.846], [-3.846, 4.08, 3.846], [-1.923, 2.72, 3.846], [1.923, 8.159, 3.846], [1.923, 2.72, 3.846], [-1.923, 8.159, 3.846], [-1.92, 1.349, 5.757], [1.918, 6.784, 5.746], [1.936, 1.344, 5.745], [-1.92, 6.808, 5.784], [-0.01, 5.429, 5.781], [-3.829, 5.43, 5.779], [3.854, 5.434, 5.793], [-0.0, -0.004, 5.788], [1.947, 2.741, 7.619], [1.912, 8.182, 7.62], [-1.918, 8.184, 7.713], [-3.827, 4.04, 7.692], [-0.007, 4.038, 7.694], [0.0, 9.535, 7.744], [-1.918, 2.656, 7.698], [3.856, 4.098, 7.754], [-5.734, 6.753, 9.446], [1.909, 6.765, 9.456], [-1.91, 6.71, 9.541], [-3.831, 5.394, 9.612], [0.013, 5.394, 9.614], [-7.62, 5.418, 9.713], [5.775, 6.761, 9.665], [3.782, 5.415, 9.733], [1.721, 2.612, 11.333], [2.152, 8.072, 11.342], [-1.907, 2.888, 11.449], [0.046, 4.21, 11.654], [-3.852, 4.216, 11.654], [-1.898, 7.501, 11.74], [0.705, 9.83, 11.811], [3.101, 4.404, 11.845], [5.799, 4.285, 12.068], [2.692, 6.852, 13.148], [1.217, 1.402, 13.151], [-0.295, 6.853, 13.138], [-3.492, 6.851, 13.141], [-1.891, 1.515, 13.204], [1.185, 5.142, 13.843], [-4.963, 5.14, 13.857], [4.297, 5.191, 13.88], [7.308, 5.193, 13.888], [-1.891, 5.146, 13.917], [1.193, 2.858, 14.767], [-0.35, 8.314, 14.767], [-3.427, 8.314, 14.766], [2.721, 8.298, 14.772], [-1.89, 2.897, 14.847], [-0.351, 5.35, 15.726], [-3.431, 5.349, 15.728], [2.723, 5.351, 15.735], [-6.504, 5.351, 15.74], [5.801, 5.382, 15.79], [1.182, 7.16, 16.361], [-4.963, 7.162, 16.361], [-1.891, 7.164, 16.348], [-0.338, 1.73, 16.393], [4.251, 7.168, 16.394], [2.728, 3.96, 17.368], [-0.346, 3.968, 17.373], [-1.89, 9.389, 17.381], [1.184, 9.399, 17.371], [-3.432, 3.967, 17.375], [2.722, 6.914, 18.297], [-0.353, 6.912, 18.285], [-1.889, 1.474, 18.304], [1.191, 1.474, 18.298], [-3.426, 6.912, 18.285], [-4.968, 5.125, 18.928], [-0.35, 10.559, 18.927], [-1.889, 5.126, 18.922], [1.188, 5.125, 18.928], [4.263, 5.12, 18.927], [2.727, 8.318, 19.923], [-0.35, 8.314, 19.915], [-1.889, 2.883, 19.921], [1.188, 2.878, 19.924], [-3.428, 8.314, 19.915], [2.735, 5.37, 20.848], [-0.356, 5.368, 20.849], [5.804, 5.372, 20.85], [-6.512, 5.37, 20.848], [-3.422, 5.368, 20.849], [-4.966, 7.158, 21.465], [-0.357, 1.724, 21.468], [-1.889, 7.158, 21.461], [1.188, 7.158, 21.465], [4.272, 7.164, 21.468], [2.742, 3.962, 22.469], [-0.36, 3.965, 22.476], [-1.889, 9.402, 22.467], [1.175, 9.401, 22.47], [-3.418, 3.965, 22.475], [2.743, 6.911, 23.382], [-0.356, 6.914, 23.403], [-1.89, 1.492, 23.425], [1.175, 1.471, 23.382], [-3.421, 6.914, 23.404], [-4.966, 5.13, 23.979], [-0.363, 10.577, 24.026], [-1.889, 5.101, 24.05], [1.19, 5.132, 23.978], [4.279, 5.137, 24.028]]}}, {"contact_face": "(010)", "contact_strains_percent": [4.7, -5.6], "area_angstrom2": 62.8, "formula": "P46Si78W24", "electron_barrier_eV": 0.47, "hole_barrier_eV": 0.65, "interface_energy_J_per_m2": 1.37, "k_mesh": [4, 4, 1], "largest_force_eV_per_angstrom": 0.17, "relaxation_settled": true, "thickest_mixed_layer_angstrom": 0.0, "contact_atoms": 70, "contact_atoms_over_3.6_angstrom_from_the_semiconductors": 50, "structure_from_the_learned_potential": {"lattice_angstrom": [[3.846, 5.44, 0.0], [-7.693, 5.44, 0.0], [-1.944, 1.339, 41.657]], "species": ["W", "W", "W", "W", "P", "P", "P", "P", "P", "P", "P", "W", "P", "W", "W", "W", "P", "P", "P", "Si", "Si", "Si", "Si", "Si", "Si", "Si", "Si", "Si", "Si", "Si", "Si", "Si", "Si", "Si", "Si", "Si", "Si", "Si", "Si", "Si", "Si", "Si", "Si", "Si", "Si", "Si", "Si", "Si", "Si", "Si", "Si", "Si", "Si", "Si", "Si", "Si", "Si", "Si", "Si", "Si", "Si", "Si", "Si", "Si", "Si", "Si", "Si", "Si", "Si", "Si", "Si", "Si", "Si", "Si", "Si", "Si", "Si", "Si", "Si", "Si", "Si", "Si", "Si", "Si", "Si", "Si", "Si", "Si", "Si", "Si", "Si", "Si", "Si", "Si", "Si", "Si", "Si", "P", "P", "P", "W", "W", "W", "P", "W", "P", "P", "P", "P", "P", "P", "P", "W", "W", "W", "W", "P", "P", "P", "P", "P", "P", "P", "P", "W", "W", "W", "W", "P", "P", "P", "P", "P", "P", "P", "P", "W", "W", "W", "W", "P", "P", "P", "P", "P", "P", "P", "P"], "cartesian_positions_angstrom": [[-0.992, 1.003, -16.255], [0.909, 3.724, -16.25], [-2.95, 6.43, -16.222], [-4.888, 3.72, -16.219], [-4.365, 9.458, -16.174], [-6.268, 6.767, -16.024], [-2.433, 4.032, -15.968], [-0.476, 6.727, -15.966], [-2.469, 8.091, -14.412], [-0.447, 2.68, -14.383], [-4.564, 5.518, -14.342], [-4.896, 7.959, -14.34], [1.768, 5.228, -14.335], [-3.182, 10.392, -14.291], [-2.86, 2.333, -14.222], [-0.917, 5.048, -14.17], [-3.091, 4.53, -13.142], [-1.072, 7.176, -13.023], [0.837, 1.601, -13.047], [-3.682, 9.502, -11.919], [-0.182, 4.193, -11.73], [-1.941, 2.55, -11.629], [1.876, 2.914, -11.571], [-1.823, 8.246, -11.22], [-3.682, 4.024, -11.072], [-3.811, 10.801, -9.808], [1.942, 6.678, -9.696], [-5.798, 6.856, -9.685], [-0.025, 5.401, -9.678], [-3.829, 5.601, -9.435], [-1.859, 6.818, -9.416], [-1.919, 2.673, -7.768], [-3.836, 9.538, -7.771], [-0.016, 4.061, -7.738], [1.918, 2.735, -7.726], [-3.816, 4.101, -7.629], [-1.902, 8.217, -7.582], [-1.908, 6.797, -5.73], [-5.768, 6.81, -5.79], [-1.925, 1.362, -5.796], [-3.834, 5.46, -5.73], [-0.002, 0.0, -5.806], [0.002, 5.424, -5.793], [-3.846, 4.08, -3.846], [-3.846, 9.519, -3.846], [0.0, 4.08, -3.846], [-1.923, 8.159, -3.846], [1.923, 2.72, -3.846], [-1.923, 2.72, -3.846], [-1.923, 6.8, -1.923], [-5.77, 6.8, -1.923], [-1.923, 1.36, -1.923], [-3.846, 5.44, -1.923], [0.0, 0.0, -1.923], [0.0, 5.44, -1.923], [-3.846, 4.08, 0.0], [-3.846, 9.519, 0.0], [0.0, 4.08, 0.0], [-1.923, 8.159, 0.0], [1.923, 2.72, 0.0], [-1.923, 2.72, 0.0], [-1.923, 6.8, 1.923], [-5.77, 6.8, 1.923], [-1.923, 1.36, 1.923], [-3.846, 5.44, 1.923], [0.0, 0.0, 1.923], [0.0, 5.44, 1.923], [-3.846, 4.08, 3.846], [-3.846, 9.519, 3.846], [0.0, 4.08, 3.846], [-1.923, 8.159, 3.846], [1.923, 2.72, 3.846], [-1.923, 2.72, 3.846], [-1.915, 6.792, 5.727], [-5.776, 6.805, 5.788], [-1.934, 1.356, 5.793], [-3.841, 5.456, 5.732], [-0.01, -0.004, 5.807], [-0.006, 5.418, 5.795], [-1.915, 8.205, 7.582], [-3.83, 4.09, 7.626], [1.904, 2.724, 7.726], [-0.03, 4.05, 7.736], [-3.85, 9.526, 7.768], [-1.934, 2.662, 7.766], [-1.881, 6.801, 9.414], [-3.849, 5.583, 9.434], [-0.044, 5.387, 9.678], [-5.819, 6.838, 9.68], [1.922, 6.663, 9.691], [-3.833, 10.785, 9.805], [-3.708, 4.005, 11.072], [-1.849, 8.226, 11.22], [1.852, 2.89, 11.568], [-1.964, 2.531, 11.625], [-0.202, 4.172, 11.725], [-3.71, 9.482, 11.915], [0.819, 1.575, 13.046], [-1.094, 7.153, 13.02], [-3.113, 4.508, 13.142], [-0.935, 5.025, 14.164], [-2.882, 2.309, 14.217], [-3.209, 10.367, 14.288], [1.747, 5.214, 14.33], [-4.918, 7.933, 14.343], [-4.587, 5.492, 14.344], [-0.466, 2.654, 14.38], [-2.491, 8.067, 14.412], [-0.5, 6.71, 15.961], [-2.456, 4.016, 15.963], [-6.296, 6.749, 16.02], [-4.387, 9.438, 16.172], [-2.975, 6.41, 16.226], [0.89, 3.706, 16.245], [-4.912, 3.7, 16.22], [-1.017, 0.979, 16.251], [0.723, 5.857, 17.493], [-3.072, 8.521, 17.561], [-1.216, 3.144, 17.483], [-5.048, 5.839, 17.498], [-2.161, 5.842, 18.535], [1.68, 3.122, 18.564], [-4.084, 3.128, 18.525], [-0.235, 0.404, 18.564], [-0.084, 6.422, 19.796], [-3.919, 9.127, 19.831], [-2.009, 3.696, 19.801], [-5.847, 6.411, 19.817], [0.428, 4.012, 20.045], [-3.407, 6.719, 20.05], [-1.49, 1.291, 20.045], [-5.325, 4.005, 20.048], [-1.497, 5.379, 21.598], [-5.33, 8.082, 21.612], [-3.417, 2.657, 21.601], [-7.247, 5.369, 21.613], [-3.932, 5.059, 21.848], [-0.078, 2.335, 21.842], [-2.004, 7.782, 21.853], [1.846, 5.053, 21.83], [-0.251, 4.488, 23.085], [-4.084, 7.204, 23.122], [-2.165, 1.771, 23.086], [-6.009, 4.489, 23.13], [-3.135, 4.503, 24.166], [0.73, 1.756, 24.157], [-1.195, 7.214, 24.158], [2.703, 4.438, 24.096]]}, "structure_relaxed_in_r2scan": {"lattice_angstrom": [[3.846, 5.44, 0.0], [-7.693, 5.44, 0.0], [-1.957, 1.328, 41.642]], "species": ["W", "W", "W", "W", "P", "P", "P", "P", "P", "P", "P", "W", "P", "W", "W", "W", "P", "P", "P", "Si", "Si", "Si", "Si", "Si", "Si", "Si", "Si", "Si", "Si", "Si", "Si", "Si", "Si", "Si", "Si", "Si", "Si", "Si", "Si", "Si", "Si", "Si", "Si", "Si", "Si", "Si", "Si", "Si", "Si", "Si", "Si", "Si", "Si", "Si", "Si", "Si", "Si", "Si", "Si", "Si", "Si", "Si", "Si", "Si", "Si", "Si", "Si", "Si", "Si", "Si", "Si", "Si", "Si", "Si", "Si", "Si", "Si", "Si", "Si", "Si", "Si", "Si", "Si", "Si", "Si", "Si", "Si", "Si", "Si", "Si", "Si", "Si", "Si", "Si", "Si", "Si", "Si", "P", "P", "P", "W", "W", "W", "P", "W", "P", "P", "P", "P", "P", "P", "P", "W", "W", "W", "W", "P", "P", "P", "P", "P", "P", "P", "P", "W", "W", "W", "W", "P", "P", "P", "P", "P", "P", "P", "P", "W", "W", "W", "W", "P", "P", "P", "P", "P", "P", "P", "P"], "cartesian_positions_angstrom": [[-0.973, 1.016, -16.238], [0.958, 3.748, -16.237], [-2.918, 6.478, -16.222], [-4.857, 3.732, -16.217], [-4.312, 9.502, -16.203], [-6.255, 6.8, -15.996], [-2.423, 4.076, -15.99], [-0.446, 6.74, -15.955], [-2.424, 8.128, -14.428], [-0.425, 2.702, -14.381], [-4.606, 5.617, -14.359], [-4.857, 8.1, -14.299], [1.762, 5.215, -14.312], [-3.159, 10.42, -14.307], [-2.834, 2.366, -14.203], [-0.933, 5.053, -14.162], [-3.156, 4.592, -13.184], [-1.073, 7.203, -13.034], [0.926, 1.626, -13.081], [-3.669, 9.478, -11.922], [-0.228, 4.194, -11.728], [-1.968, 2.554, -11.634], [1.828, 2.91, -11.521], [-1.815, 8.238, -11.204], [-3.692, 4.049, -11.095], [-3.843, 10.782, -9.802], [1.918, 6.682, -9.698], [-5.827, 6.841, -9.655], [-0.038, 5.379, -9.673], [-3.845, 5.601, -9.439], [-1.864, 6.808, -9.408], [-1.93, 2.667, -7.768], [-3.851, 9.513, -7.772], [-0.024, 4.053, -7.729], [1.899, 2.716, -7.702], [-3.827, 4.099, -7.636], [-1.91, 8.208, -7.58], [-1.913, 6.795, -5.725], [-5.774, 6.794, -5.778], [-1.933, 1.361, -5.795], [-3.835, 5.451, -5.733], [-0.014, -0.009, -5.812], [-0.004, 5.42, -5.791], [-3.846, 4.08, -3.846], [-3.846, 9.519, -3.846], [0.0, 4.08, -3.846], [-1.923, 8.159, -3.846], [1.923, 2.72, -3.846], [-1.923, 2.72, -3.846], [-1.923, 6.8, -1.923], [-5.77, 6.8, -1.923], [-1.923, 1.36, -1.923], [-3.846, 5.44, -1.923], [0.0, 0.0, -1.923], [0.0, 5.44, -1.923], [-3.846, 4.08, 0.0], [-3.846, 9.519, 0.0], [0.0, 4.08, 0.0], [-1.923, 8.159, 0.0], [1.923, 2.72, 0.0], [-1.923, 2.72, 0.0], [-1.923, 6.8, 1.923], [-5.77, 6.8, 1.923], [-1.923, 1.36, 1.923], [-3.846, 5.44, 1.923], [0.0, 0.0, 1.923], [0.0, 5.44, 1.923], [-3.846, 4.08, 3.846], [-3.846, 9.519, 3.846], [0.0, 4.08, 3.846], [-1.923, 8.159, 3.846], [1.923, 2.72, 3.846], [-1.923, 2.72, 3.846], [-1.918, 6.791, 5.724], [-5.779, 6.79, 5.778], [-1.939, 1.356, 5.793], [-3.84, 5.446, 5.735], [-0.019, -0.014, 5.814], [-0.01, 5.416, 5.793], [-1.919, 8.199, 7.581], [-3.836, 4.09, 7.636], [1.89, 2.708, 7.704], [-0.034, 4.044, 7.73], [-3.86, 9.504, 7.772], [-1.939, 2.657, 7.767], [-1.878, 6.795, 9.408], [-3.86, 5.589, 9.441], [-0.051, 5.366, 9.675], [-5.842, 6.83, 9.656], [1.903, 6.67, 9.698], [-3.857, 10.77, 9.802], [-3.713, 4.033, 11.095], [-1.835, 8.221, 11.205], [1.808, 2.892, 11.525], [-1.989, 2.539, 11.634], [-0.248, 4.177, 11.73], [-3.69, 9.461, 11.921], [0.899, 1.602, 13.079], [-1.098, 7.18, 13.035], [-3.183, 4.57, 13.186], [-0.963, 5.027, 14.164], [-2.859, 2.345, 14.203], [-3.185, 10.398, 14.312], [1.733, 5.189, 14.316], [-4.886, 8.075, 14.3], [-4.633, 5.592, 14.362], [-0.451, 2.677, 14.38], [-2.453, 8.102, 14.43], [-0.476, 6.715, 15.955], [-2.453, 4.05, 15.992], [-6.281, 6.773, 15.998], [-4.34, 9.477, 16.206], [-2.95, 6.452, 16.225], [0.929, 3.719, 16.237], [-4.887, 3.708, 16.22], [-1.0, 0.992, 16.239], [0.744, 5.873, 17.481], [-3.036, 8.536, 17.571], [-1.189, 3.166, 17.474], [-5.032, 5.868, 17.491], [-2.16, 5.869, 18.526], [1.691, 3.149, 18.571], [-4.07, 3.159, 18.529], [-0.238, 0.441, 18.574], [-0.073, 6.425, 19.778], [-3.893, 9.143, 19.818], [-1.975, 3.723, 19.787], [-5.826, 6.425, 19.793], [0.453, 4.031, 20.047], [-3.391, 6.738, 20.04], [-1.483, 1.319, 20.045], [-5.303, 4.024, 20.047], [-1.473, 5.394, 21.595], [-5.313, 8.094, 21.608], [-3.406, 2.674, 21.583], [-7.225, 5.387, 21.612], [-3.898, 5.077, 21.852], [-0.059, 2.347, 21.855], [-1.992, 7.782, 21.858], [1.872, 5.066, 21.833], [-0.238, 4.51, 23.075], [-4.081, 7.224, 23.116], [-2.168, 1.803, 23.068], [-5.99, 4.513, 23.118], [-3.116, 4.521, 24.168], [0.735, 1.784, 24.157], [-1.182, 7.229, 24.159], [2.731, 4.451, 24.076]]}}], "notes_on_the_results": {"notes": ["the search could add or remove atoms at the chemical potentials given, as if from a reservoir, and the interface energy includes what that gained; had the two crystals been their only source, with pure elements left over, the same cells would give 1.47 J/m², or less if those elements reacted in turn"]}, "run_times": ["structure search with the learned potential PET-MAD, 5 runs (148 to 238 atoms): 594 to 1,101 s each on 16 vCPUs (AMD EPYC, Intel Xeon).", "r²SCAN relaxation in our DFT code, 4 runs (148 to 238 atoms): 169 to 502 s each on 16 vCPUs (AMD EPYC).", "r²SCAN single point in our DFT code (238 atoms): 847 s on 16 vCPUs (AMD EPYC).", "r²SCAN single point in our DFT code, 3 runs (148 to 221 atoms): 123 to 202 s each on 16 vCPUs (AMD EPYC)."]}